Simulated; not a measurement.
{"formula": "C18H12N2NiO4", "space_group": "C2/m", "property": "effective masses", "method": {"name": "r²SCAN+rVV10 without spin–orbit coupling or phonons, as the bare bands' conductivity masses, averaged over each edge's carriers at 300 K", "program": "The DFT code and BoltzTraP2 26.3.1"}, "notes": ["A carrier's mass is the harmonic mean over directions.", "The distance to the next band is the least at one k-point, among the states within 0.1 eV of the edge.", "The masses are averaged over magnetic domains.", "The moments are held in their order, which a real crystal may have lost at 300 K. Another order, even of nearly the same energy, can halve or double a heavy mass.", "Values are capped at 50 mₑ. A heavier mass is only rough, and the interpolation's noise can make it far too light.", "The remaining notes are on the crystal's structure and ground state.", "Without a U, the gap in r²SCAN+rVV10 of a compound with moments on an open d shell can be several times too narrow.", "r²SCAN+rVV10 can choose the wrong magnetic order, or give one to a crystal that really has none."], "caution": "Some of these results are doubtful; see the notes after them.", "structure": {"cell": {"a": 15.401, "b": 10.169, "c": 11.12, "beta": 115.2}, "sites": [["N", "4i", 0.1209, 0, 0.3369], ["N", "4i", 0.1565, 0, 0.9926], ["H", "4i", 0.3649, 0, 0.5652], ["H", "4i", 0.4672, 0, 0.2612], ["H", "8j", 0.1334, 0.3765, 0.1736], ["H", "8j", 0.1213, 0.2018, 0.3454], ["H", "8j", 0.142, 0.2126, 0.5778], ["H", "8j", 0.1617, 0.202, 0.9862], ["H", "8j", 0.1598, 0.2126, 0.7649], ["Ni", "4i", 0.1324, 0, 0.1594], ["C", "4g", 0, 0.2166, 0], ["C", "4g", 0, 0.3634, 0], ["C", "4i", 0.1432, 0, 0.6006], ["C", "4i", 0.153, 0, 0.7386], ["C", "4i", 0.3048, 0, 0.3017], ["C", "4i", 0.4062, 0, 0.4032], ["C", "4i", 0.4244, 0, 0.5373], ["C", "4i", 0.4817, 0, 0.3657], ["C", "8j", 0.0754, 0.4319, 0.0985], ["C", "8j", 0.1261, 0.1129, 0.4016], ["C", "8j", 0.1371, 0.1174, 0.5317], ["C", "8j", 0.1591, 0.1125, 0.9318], ["C", "8j", 0.1573, 0.1173, 0.8067], ["O", "8j", 0.0522, 0.1613, 0.1081], ["O", "8j", 0.2378, 0.3916, 0.7382]], "relaxed_in": "r²SCAN+rVV10", "starting_structure": "a measured one from the Crystallography Open Database"}, "values": {"electron_mass_mₑ": 3.0, "electron_masses_by_direction_mₑ": {"along c": 1.4, "along b": 4.0, "normal to the bc plane": "over 50"}, "electron_density_of_states_mass_mₑ": 4.3, "effective_density_of_conduction_states_at_300_K_per_cm3": 2.2e+20, "distance_to_the_next_conduction_band_of_its_spin_eV": 0.01, "hole_mass_mₑ": 45, "hole_masses_by_direction_mₑ": {"along b": 29, "at 8° from c": 39, "at 8° from the normal to the bc plane": "over 50"}, "hole_density_of_states_mass_mₑ": 12, "effective_density_of_valence_states_at_300_K_per_cm3": 1e+21, "distance_to_the_next_valence_band_of_its_spin_eV": 0.0}, "ground_state": {"method": "r²SCAN+rVV10", "program": "dft", "energy_above_hull_meV_per_atom": 198, "magnetic_order": "antiferromagnetic"}, "notes_on_the_results": {"notes": ["Electrons: 1.37 mₑ along c, 3.96 along b and 59 normal to the bc plane, with a harmonic mean of 3.00. Their density-of-states mass, with all bands and valleys, is 4.29 mₑ. At the edge's own wavevector, the next band of its spin lies 0.18 eV higher. Among the states within 0.1 eV of the edge, that vertical distance falls to about 0.01 eV.", "Holes: 29.1 mₑ along b, 38.9 at 8° from c and 160 at 8° from the normal to the bc plane, with a harmonic mean of 45.2. Their density-of-states mass, with all bands and valleys, is 12.0 mₑ. At the edge's own wavevector, the next band of its spin lies 0.07 eV lower. Among the states within 0.1 eV of the edge, that vertical distance falls to zero.", "The gap of these bands, 1.85 eV, is well under HSE06's, 3.35, but HSE06 can overstate the gaps of such compounds, so either may be the nearer.", "The magnetic cell is twice as large as the crystal's primitive cell. That folds the bands, so the next band can be the same one, brought from another wavevector.", "The remaining notes are on the crystal's structure and ground state.", "Its volume ends 5% smaller and its cell's a ends 7% shorter than in the measured structure from which it began."], "on_the_method": {"known_error": "We have no test on magnets or on bands as narrow as its electrons' and holes', whose masses depend strongly on the functional, and whose real carriers often hop as small polarons."}}, "run_times": {"this_property": ["r²SCAN+rVV10 single point with band energies, 10 runs (148 atoms, 24 k-points, spin-polarised): from 1.7 min (bands at 7 k-points) to 11 min (bands at 160 k-points) on 16 vCPUs (AMD EPYC), summing to 66 min.", "BoltzTraP2, band interpolation and Boltzmann transport (148 atoms, 20 bands, 439 irreducible k-points): 12 s on 4 vCPUs (AMD EPYC).", "Together these used 18 vCPU-hours."]}}